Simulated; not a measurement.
{"formula": "MgTe", "space_group": "R3m", "property": "second-order optical susceptibility", "method": {"name": "r²SCAN perturbation theory to third order, for the electrons at low frequency with the ions held, on the structure from r²SCAN+rVV10", "program": "The DFT code, with our own scripts for the figures over directions", "known_error": "In our tests on 17 crystals with gaps over 1.5 eV in r²SCAN, a main entry was typically 15% from the one measured with infrared light and at worst 3 times it, in NaNO₂, and small entries were far rougher."}, "notes": ["The response has local fields but no excitons, and keeps r²SCAN's own gap, which is about 3.2 eV on its k-mesh, though a mesh can miss the band edges.", "d is half of χ⁽²⁾, in Voigt's notation with x along a and z along c. Symmetry, and Kleinman's at low frequency, gives the entries that aren't listed, and all change sign in the inverted crystal.", "A powder's d is Kurtz and Perry's root mean square over orientations, which ignores phase matching. The largest d is a size, without its sign.", "Miller's ratio is the powder's d over the cube of the mean linear susceptibility.", "The values leave out spin–orbit coupling.", "The remaining notes are on the crystal's structure and ground state.", "The gap in r²SCAN+rVV10 is typically 20 to 30% too narrow, by our tests.", "With spin–orbit coupling a gap in r²SCAN+rVV10 is usually too narrow, so it needn't be nearer the real one than the gap without."], "values": {"powder_d_pm_per_V": 6.03, "largest_d_with_pump_and_harmonic_polarised_alike_pm_per_V": 10.3, "light_polarised_for_that_d": "along c", "d_pm_per_V": {"d33": 10.3, "d31": -5.26, "d22": 2.86}, "refractive_indices_for_light_polarised": {"across c": 2.224, "along c": 2.236}, "miller_ratio_pm_per_V": 0.097}, "structure": {"cell": {"a": 4.559, "c": 33.413}, "sites": [["Mg", "3a", 0, 0, 0], ["Mg", "3a", 0, 0, 0.222], ["Mg", "3a", 0, 0, 0.4444], ["Te", "3a", 0, 0, 0.0835], ["Te", "3a", 0, 0, 0.3056], ["Te", "3a", 0, 0, 0.528]], "relaxed_in": "r²SCAN+rVV10", "starting_structure": "a calculated one from the Alexandria database"}, "ground_state": {"method": "r²SCAN+rVV10", "program": "dft", "energy_above_hull_meV_per_atom": 0, "magnetic_order": "none"}, "run_times": {"this_property": ["r²SCAN DFPT Raman tensors and χ⁽²⁾ with their ground state (6 atoms, 16 k-points, 256-point k-mesh for the density and further k-points of its own for the field's response): 87 s on 16 vCPUs (AMD EPYC)."]}}